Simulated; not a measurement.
{"formula": "ScPt2Si", "space_group": "Cmcm", "property": "Seebeck coefficient against doping and temperature", "of": {"carriers": "holes"}, "method": {"name": "Boltzmann equation at a constant relaxation time, on HSE06's bands with spin–orbit coupling, as our own script fitted them to its levels and r²SCAN's", "program": "The DFT code and BoltzTraP2 26.3.1", "known_error": "In our tests on five undoped semimetals at 300 K, it had the wrong sign in two, and missed the measured coefficients by 8 to 79 μV/K, while it gave another, Fe₂VAl, a false gap of about 1 eV. In later tests with the DFT code on ScAs and WSi₂, whose bands overlap by over 1 eV, it had the right signs, and missed their small coefficients by up to 7 μV/K. Our only test on a doped crystal whose bands overlap by over 0.1 eV in r²SCAN was Cu₃SbSe₄, which is really a semiconductor, and there it missed measured coefficients by up to 370 μV/K."}, "notes": ["Each mass is that of one parabolic band with as many holes and the same conductivity or Seebeck coefficient. Those are of the holes alone, and count the undoped crystal's own among them.", "The values without an axis are for grains of all orientations side by side.", "While one sign of carrier conducts, the coefficient depends on how the relaxation time changes with energy, and not on its length. The second set of values has scattering in proportion to the density of states, which in doped crystals missed measurements by more, nearly always falling short, and sometimes had the wrong sign. Among undoped semimetals it had the measured sign in CoSi, NbP, NbAs, TaAs and ScAs, but on r²SCAN's bands not in Fe₂VAl.", "Doping only moves the Fermi level in the static crystal's bands, which is crude at 10²¹ per cm³. Phonon drag and polarons are left out, and whether the crystal can be so doped or so heated isn't calculated."], "caution": "Some of these results are doubtful; see the notes after them.", "values": {"seebeck_coefficient_microvolt_per_K": null}, "structure": {"cell": {"a": 3.705, "b": 9.834, "c": 6.971}, "sites": [["Sc", "4c", 0, 0.049, 0.25], ["Pt", "8f", 0, 0.361, 0.0481], ["Si", "4c", 0, 0.7677, 0.25]], "relaxed_in": "r²SCAN", "starting_structure": "a calculated one from the Materials Project"}, "ground_state": {"method": "r²SCAN", "program": "dft", "energy_above_hull_meV_per_atom": 0, "magnetic_order": "none"}, "notes_on_the_results": {"notes": ["The interpolation misses further points by about 21 meV, which is more than our check allows. So the figures are only a guide, and aren't counted as this crystal's values.", "The bands are r²SCAN's, corrected by a fit to HSE06's own levels at 54 k-points. Near the edges the fit misses a point that is left out of it by about 7 meV, on average.", "The bands have an overlap of 2.42 eV, against an overlap of 1.96 eV in r²SCAN with spin–orbit coupling. A narrow gap or an overlap can change much with the method, and these results with it. HSE06 was made self-consistent on a thin k-mesh, which can widen a narrow gap by about 0.05 eV.", "Within 0.3 eV of their top, the valence bands have maxima at the zone-boundary point k = (0, 0, 0.5) (one valley). Here k is in the reciprocal axes of the conventional cell. Valleys with a barrier of under 15 meV between them count as one.", "BoltzTraP2 interpolated the bands from 837 k-points that symmetry leaves distinct, and misses further points in and around the overlap by about 21 meV.", "If the real crystal has a gap, even HSE06 may leave it too narrow or closed, since the structure was relaxed without one, which can move the bonds that set it.", "The undoped crystal's own electrons and holes change the coefficient by 10 μV/K or more up to 10²¹ per cm³ at 300 K, up to 10²¹ at 600 K and up to 10²¹ at 900 K, and the second set's often at heavier doping and lower temperature too. Those values hang on the overlap, and on giving electrons and holes the same relaxation time.", "The undoped values hang on the overlap, and the coefficient above all on the assumption that electrons and holes have the same relaxation time.", "The highest power factor is sought among the dopings of 10¹⁷ to 10²¹ per cm³ that give the coefficient the carriers' own sign, and leave the Fermi level within 0.5 eV of the overlap. At 300, 600 and 900 K it is still rising at one of those limits. At 300, 600 and 900 K its coefficient is under 100 μV/K in size, so the carriers' own conduction of heat would leave a poor thermoelectric."]}, "run_times": {"this_property": ["r²SCAN+SOC single point with band energies, 12 runs (8 atoms, 432 k-points): from 16 s (bands at 12 k-points) to 31 s (bands at 129 k-points) on 16 vCPUs (AMD EPYC), summing to 4.7 min.", "Gaussian-process model of a hybrid's correction to the bands, 4 runs: 2 s each on 4 vCPUs (AMD EPYC), summing to 8 s.", "HSE06+SOC single point with band energies, 3 runs (8 atoms, 45 k-points, light settings): from 4.2 min (bands at 12 k-points) to 8.5 min (bands at 18 k-points) on 16 vCPUs (AMD EPYC), summing to 18 min.", "BoltzTraP2, band interpolation and Boltzmann transport (8 atoms, 14 bands, 837 irreducible k-points): 40 s on 4 vCPUs (AMD EPYC).", "BoltzTraP2, band interpolation and search for valleys (8 atoms, 14 bands, 837 irreducible k-points): 26 s on 4 vCPUs (AMD EPYC).", "Together these used 6.1 vCPU-hours."]}}